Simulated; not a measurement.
{"formula": "MgHfZrCu", "space_group": "P4mm", "property": "Bader charges", "method": {"name": "r²SCAN, with Bader's analysis of the density", "program": "our DFT code", "known_error": "In our tests on over 100 crystals, our DFT code's and VASP's mean charges of an element differed by 0.01 e in the median, and by about 0.3 e at most, in perchlorates, where our DFT code's match a calculation with all the electrons."}, "notes": ["A Bader charge is not an oxidation state: in a salt it's usually smaller, and in an alloy it also counts how the atoms share the space.", "Our own script averages the atoms' charges, and gives any maximum of the density on a bond between two like atoms of a non-metal or metalloid to those atoms.", "Electrons between the atoms, as in an electride, count as an atom's unless the density has a maximum there.", "The values leave out spin–orbit coupling."], "caution": "Some of these results are doubtful; see the notes after them.", "values": {"mean_charges_e": {"Mg": 1.18, "Hf": null, "Zr": null, "Cu": -1.64}, "mean_basin_volumes_Å3": {"Mg": 9.6, "Hf": 18.7, "Zr": 25.1, "Cu": 24.1}, "electrons_outside_the_atoms_per_formula_unit": null}, "structure": {"cell": {"a": 3.153, "c": 7.918}, "sites": [["Mg", "1a", 0, 0, 0], ["Hf", "1a", 0, 0, 0.415], ["Zr", "1b", 0.5, 0.5, 0.6857], ["Cu", "1b", 0.5, 0.5, 0.2056]], "relaxed_in": "r²SCAN", "starting_structure": "a calculated one from the Alexandria database"}, "ground_state": {"method": "r²SCAN", "program": "our DFT code", "energy_above_hull_meV_per_atom": 14, "magnetic_order": "none"}, "notes_on_the_results": {"notes": ["The density has maxima away from the nuclei, whose 0.26 electrons per formula unit belong to no atom.", "Some are so faint that a small change of the density could remove them. Hf has +0.67 e with them and about +0.54 without and Zr has +0.05 e with them and about −0.08 without, so these charges are not settled."]}, "run_times": {"this_property": ["Our DFT code, r²SCAN single point with Bader charges (4 atoms, 2,700 k-points): 48 s on 4 vCPUs (AMD EPYC)."]}}